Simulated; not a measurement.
{"formula": "K2GeBr2Cl2", "space_group": "I4/mmm", "property": "spin–orbit splittings at the band edges", "method": {"name": "r²SCAN with spin–orbit coupling", "program": "dft", "known_error": "In our tests on 11 semiconductors with no atom heavier than tellurium, r²SCAN's split-off energies were typically 5% under the measured ones (in Carrier and Wei, arXiv:cond-mat/0403409), while its gaps are usually too narrow, and its spin splittings have had only one test against measurement (Sakano et al., arXiv:1205.3005)."}, "notes": ["The bands, and so the gap, were made self-consistent with spin–orbit coupling, with no atom moved.", "The crystal has an inversion, which with time reversal keeps every level twofold, so no band's spins are split.", "Coordinates of k are in the reciprocal axes of the conventional cell.", "The remaining notes are on the crystal's structure and ground state.", "The gap of a halide in r²SCAN+rVV10 is typically 25 to 35% too narrow, by our tests."], "values": {"r²SCAN_gap_without_the_coupling_eV": 1.5, "r²SCAN_gap_with_the_coupling_eV": 1.44, "valence_top_at": "zone-boundary point k = (0.5, 0.5, 0)", "conduction_bottom_at": "zone-boundary point k = (0.5, 0.5, 0)", "valence_spin_splitting_meV": 0, "valence_spin_splitting_coefficient_α_eV_Å": 0, "conduction_spin_splitting_meV": 0, "conduction_spin_splitting_coefficient_α_eV_Å": 0}, "structure": {"cell": {"a": 5.121, "c": 16.476}, "sites": [["K", "4e", 0, 0, 0.3647], ["Ge", "2a", 0, 0, 0], ["Br", "4e", 0, 0, 0.1688], ["Cl", "4c", 0, 0.5, 0]], "relaxed_in": "r²SCAN+rVV10", "starting_structure": "a calculated one from the Open Quantum Materials Database"}, "ground_state": {"method": "r²SCAN+rVV10", "program": "dft", "energy_above_hull_meV_per_atom": 40, "magnetic_order": "none"}, "notes_on_the_results": {"notes": ["Without the coupling, neither edge is a threefold level that lies clear of the other bands, so no split-off energy is given."]}, "run_times": {"this_property": ["r²SCAN single point, 2 runs (7 atoms): 4 s (75 k-points) and 8 s (200 k-points) on 4 vCPUs (Intel Xeon).", "r²SCAN single point with band energies, 4 runs (7 atoms, 75 k-points): from 4 s (bands at 7 k-points) to 8 s (bands at 16 k-points) on 4 vCPUs (Intel Xeon), summing to 23 s.", "r²SCAN+SOC single point with band energies (7 atoms, 75 k-points, with a search for the band edges over many further k-points): 8 s on 16 vCPUs (Intel Xeon).", "Together these used 4.5 vCPU-minutes."]}}